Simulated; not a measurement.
{"formula": "BaTi8O16", "space_group": "P-1", "property": "orbital make-up of the electronic states", "method": {"name": "r²SCAN+U (U = 1.4 eV on Ti), with Löwdin's projections of the states", "program": "our DFT code", "known_error": "In our tests on eleven compounds of Cr to Ni, VASP's U, which acts on other orbitals than our DFT code's, gave the d states 1 to 9 points more of the valence edge, in one made the lowest empty state another band's, and moved the d states' centre up by up to 0.4 eV and the anion's p down by up to 0.6 in the five where those were compared, while another choice of orbitals often changes a share by 10 to 60% of itself."}, "notes": ["Our DFT code projects the states on free atoms' orbitals, made orthogonal by Löwdin's method, and our own script averages over energy, so counts and shares are approximate.", "A shell's centre is the mean energy of the middle 80% of its filled states, over all its element's atoms, and its marks are the means around their 10% and 90% points. Its count includes its share of the bonds, so a formally empty shell has one too.", "What a shell has below the lowest energy that is counted, as in the 2s bands of N, O and F, is left out, so its count can be short.", "Energies are from the valence-band top, and states are counted down to −12 eV, or −17 for Ba 5p. A shell may have gaps between its marks, so its centre is a mean and needn't be a level. Weight in a distant band can pull a mark far out, and the centre too.", "The U lowers the filled states of the shell that it acts on and raises the empty ones, so these figures depend on its size.", "The shares of the highest filled and the lowest empty state are means over any states that are degenerate with them. Those within 0.3 eV can differ, since a flatter band nearby can outweigh that state.", "The rest of the states lies in shells that aren't named, such as most elements' outer s, or in no orbital, as between the atoms. Most metals' empty p shells aren't projected on, so their neighbours' counts and shares take in part of that weight.", "The empty d shell of Ba is projected on for the shares, and not for the counts.", "The d shell of Ba is wide enough to take in part of the neighbours' states, so its weight in the filled states can be too high.", "These states are calculated without spin–orbit coupling, which would split Ba 5p.", "The remaining notes are on the crystal's structure and ground state.", "r²SCAN+U can choose the wrong magnetic order, or give one to a crystal that really has none.", "A U can give moments to a compound with one d electron that really has none, as it does the metal SrVO₃, and VO₂, whose ions really pair."], "caution": "The crystal's structure or ground state is in some doubt; see the notes after the results.", "values": {"filled_shells": {"Ba 5p": {"electrons_per_atom": 5.9, "centre_eV": -13.4, "lower_mark_eV": -13.5, "upper_mark_eV": -13.3}, "Ti 3d": {"electrons_per_atom": 1.9, "centre_eV": -5.49, "lower_mark_eV": -6.9, "upper_mark_eV": -1.6}, "O 2p": {"electrons_per_atom": 4.9, "centre_eV": -5.0, "lower_mark_eV": -6.8, "upper_mark_eV": -3.4}}, "shares_within_0.3_eV_of_the_valence_band_top_percent": {"Ti 3d": 85, "O 2p": 13, "the rest": 2}, "shares_within_0.3_eV_of_the_conduction_band_bottom_percent": {"Ti 3d": 88, "O 2p": 9, "the rest": 2}, "shares_of_the_highest_filled_state_percent": {"Ti 3d": 87, "O 2p": 12, "the rest": 1}, "shares_of_the_lowest_empty_state_percent": {"Ti 3d": 84, "O 2p": 11, "Ba 5d": 1, "the rest": 5}}, "structure": {"cell": {"a": 5.961, "b": 7.241, "c": 7.427, "alpha": 89.74, "beta": 78.45, "gamma": 78.26}, "sites": [["Ba", "1a", 0, 0, 0], ["Ti", "2i", 0.0716, 0.5082, 0.1797], ["Ti", "2i", 0.17, 0.808, 0.5109], ["Ti", "2i", 0.3415, 0.1812, 0.4618], ["Ti", "2i", 0.4178, 0.4886, 0.8203], ["O", "2i", 0.0258, 0.2996, 0.6168], ["O", "2i", 0.1482, 0.0382, 0.3587], ["O", "2i", 0.1517, 0.6478, 0.7161], ["O", "2i", 0.1612, 0.3508, 0.9505], ["O", "2i", 0.3135, 0.6408, 0.0531], ["O", "2i", 0.3288, 0.3662, 0.2882], ["O", "2i", 0.3478, 0.9585, 0.6391], ["O", "2i", 0.4812, 0.6964, 0.3904]], "relaxed_in": "r²SCAN+U (U = 1.4 eV on Ti)", "starting_structure": "a calculated one from the Alexandria database"}, "ground_state": {"method": "r²SCAN+U", "program": "our DFT code", "energy_above_hull_meV_per_atom": 3, "magnetic_order": "antiferromagnetic"}, "notes_on_the_results": {"notes": ["The highest energy at which Ba 5p holds most of the states is −13.32 eV, and the next band begins 5.75 eV above that.", "The remaining notes are on the crystal's structure and ground state.", "The electrons with a U may settle in several states, and this is the lowest that a search found in this cell."]}, "run_times": {"this_property": ["Our DFT code, r²SCAN+U single point with density of states, 2 runs (50 atoms, 48 k-points, 320-point k-mesh for the density of states, spin-polarised): 5.8 to 7.0 min each on 16 vCPUs (AMD EPYC).", "Of these, the runs added for the analysis of the shells (methods run: r²SCAN+U) used 94 vCPU-minutes.", "Of these, the runs added for the analysis of the band edges (methods run: r²SCAN+U) used 1.9 vCPU-hours.", "A calculation may also rest on runs that weren't added for it."]}}